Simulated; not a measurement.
{"material": "MnZn on β-Ga₂O₃(100)", "family": "contacts to zinc oxide and gallium oxide", "design": {"semiconductor": "beta-Ga2O3", "face": "(100)", "contact": "MnZn"}, "method": "Our DFT code. The contact is strained by up to 7% to fit the semiconductor's face, in up to eight orientations. For each, the learned potential PET-MAD searches where the two crystals end and how their outer atoms lie. Cells are ranked by its interface energy plus its energy for straining 1 nm of the contact. The lowest four, of those within 0.4 J/m² of the lowest, are relaxed in r²SCAN with PAW at 480 eV. Each alternates semiconductor and contact, with no vacuum and two interfaces, which are searched separately. Unless the face is polar, its barrier is the mean of the two. The electrostatic potential in the semiconductor's middle places the bulk's HSE06 band edges against r²SCAN's Fermi level, and the result is the mean over the cells. A cell's k-mesh is shifted to leave out the zone's centre and its other high-symmetry points, so that r²SCAN's narrow gap holds the Fermi level back less. VASP supplied the edges' small steps from the k-mesh to the true extrema, and the valence edge's rise by spin–orbit coupling.", "check_against_measurements": {"summary": "This method failed its comparison with measurements on such contacts. Against published electron barriers of 28 contacts on ZnO and β-Ga₂O₃, it was 0.57 eV off (root mean square), and 0.28 eV too low on average. The difference between two contacts was 0.75 eV off, which is worse than the 0.25 eV of predicting none, as it makes barriers vary with the metal far more than measured ones do. Compounds and interface energies are unchecked. That comparison came before the search was made to favour stoichiometric faces, and a rerun of most of its cases was still worse than predicting none. The calculated gaps of ZnO and β-Ga₂O₃ are only 2.50 and 4.19 eV, against a measured 3.35 (as quoted in Allen's thesis, University of Canterbury, 2008) and 4.88 (as quoted by Mock et al., Physical Review B 96, 245205, 2017), so hole barriers are probably too low. So these values are this method's, and aren't known to be a real contact's.", "properties": {}}, "no_result": "1 of its 1 cells gave no result, as their electrons didn't reach self-consistency, their distances or energies were impossible, or their runs were lost.", "run_times": ["structure search with the learned potential PET-MAD, 2 runs (101 to 172 atoms): 894 to 1,043 s each on 16 vCPUs (AMD EPYC)."]}